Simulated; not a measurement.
{"formula": "Y2PdGa2", "space_group": "C2/m", "property": "orbital make-up of the electronic states", "method": {"name": "r²SCAN, with Löwdin's projections of the states", "program": "our DFT code", "known_error": "In our tests on 61 crystals, our DFT code and VASP agreed within 0.05 eV on a centre and 1 point on a share nine times in ten, but another choice of orbitals often changes a share by 10 to 60% of itself, and typically moves a centre by 0.1 eV, or by 0.3 for an early metal's d and 0.7 for a metal's p."}, "notes": ["Our DFT code projects the states on free atoms' orbitals, made orthogonal by Löwdin's method, and our own script averages over energy, so counts and shares are approximate.", "A shell's centre is the mean energy of the middle 80% of its filled states, over all its element's atoms, and its marks are the means around their 10% and 90% points. Its count includes its share of the bonds, so a formally empty shell has one too.", "Energies are from the Fermi level, and states are counted down to −12 eV, or −17 for Y 4d, Ga 4s and Ga 4p. A shell may have gaps between its marks, so its centre is a mean and needn't be a level. Weight in a distant band can pull a mark far out, and the centre too.", "Densities of states are of both spins, and are converged to about 5%, except beside narrow peaks and in dips. Those at the Fermi level are averaged over about 0.1 eV, so beside a steep edge they take in its tail.", "The rest of the states lies in shells that aren't named, such as most elements' outer s, or in no orbital, as between the atoms. Most metals' empty p shells aren't projected on, so their neighbours' counts and shares take in part of that weight.", "The d shell of Y is wide enough to take in part of the neighbours' states, so its weight in the filled states and at the Fermi level can be too high."], "values": {"filled_shells": {"Y 4d": {"electrons_per_atom": 1.9, "centre_eV": -1.95, "lower_mark_eV": -5.9, "upper_mark_eV": -0.2}, "Pd 4d": {"electrons_per_atom": 9.2, "centre_eV": -3.36, "lower_mark_eV": -4.3, "upper_mark_eV": -2.2}, "Ga 4s": {"electrons_per_atom": 1.1, "centre_eV": -6.35, "lower_mark_eV": -8.0, "upper_mark_eV": -2.3}, "Ga 4p": {"electrons_per_atom": 2.4, "centre_eV": -1.99, "lower_mark_eV": -5.1, "upper_mark_eV": -0.3}}, "states_at_the_fermi_level_per_eV_per_atom": 0.52, "mean_states_per_eV_per_atom_in_ranges_from_the_fermi_level": {"−1.5 to 0 eV": 0.68, "−0.3 to 0 eV": 0.78, "0 to 0.3 eV": 0.5, "0 to 1.5 eV": 0.57}, "shares_at_the_fermi_level_percent": {"Y 4d": 48, "Ga 4p": 37, "Pd 4d": 7, "Ga 4s": 2, "the rest": 6}, "states_at_the_fermi_level_per_eV_per_atom_of_its_element": {"Y 4d": 0.63, "Pd 4d": 0.19, "Ga 4s": 0.021, "Ga 4p": 0.48}}, "structure": {"cell": {"a": 10.625, "b": 4.319, "c": 10.527, "beta": 117.4}, "sites": [["Y", "4i", 0.0109, 0, 0.3291], ["Y", "4i", 0.188, 0, 0.1145], ["Pd", "4i", 0.2743, 0, 0.6551], ["Ga", "4i", 0.3592, 0, 0.4427], ["Ga", "4i", 0.4768, 0, 0.111]], "relaxed_in": "r²SCAN", "starting_structure": "a calculated one from the Alexandria database"}, "ground_state": {"method": "r²SCAN", "program": "our DFT code", "energy_above_hull_meV_per_atom": 19, "magnetic_order": "none"}, "notes_on_the_results": {"notes": ["Within 1.5 eV of the Fermi level the density of states, per eV and atom and averaged over about 0.1 eV, is highest (1.00) at +0.70 eV. It stays above half of that from +0.48 to +0.93 eV. Within 1.5 eV of the Fermi level it is lowest (0.41) at +1.15 eV."]}, "run_times": {"this_property": ["Our DFT code, r²SCAN single point with density of states (10 atoms, 9×9×9 k-mesh, 17×17×17 k-mesh for the density of states): 1.7 min on 16 vCPUs (AMD EPYC)."]}}